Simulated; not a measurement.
{"formula": "Ca2RuH6", "space_group": "Fm-3m", "property": "spin–orbit splittings at the band edges", "method": {"name": "r²SCAN with spin–orbit coupling", "program": "our DFT code", "known_error": "In our tests on 11 semiconductors with no atom heavier than tellurium, r²SCAN's split-off energies were typically 5% under the measured ones (in Carrier and Wei, arXiv:cond-mat/0403409), while its gaps are usually too narrow, and its spin splittings have had only one test against measurement (Sakano et al., arXiv:1205.3005)."}, "notes": ["The bands, and so the gap, were made self-consistent with spin–orbit coupling, with no atom moved.", "The crystal has an inversion, which with time reversal keeps every level twofold, so no band's spins are split.", "The remaining notes are on the crystal's structure and ground state.", "The gap in r²SCAN is typically 20 to 30% too narrow, by our tests."], "structure": {"cell": {"a": 7.186}, "sites": [["Ca", "8c", 0.25, 0.25, 0.25], ["Ru", "4a", 0, 0, 0], ["H", "24e", 0.237, 0, 0]], "relaxed_in": "r²SCAN", "starting_structure": "a calculated one from the Materials Project"}, "values": {"r²SCAN_gap_without_the_coupling_eV": 2.83, "r²SCAN_gap_with_the_coupling_eV": 2.78, "valence_top_at": "X", "conduction_bottom_at": "X", "valence_split_off_energy_eV": 0.15, "valence_spin_splitting_meV": 0, "valence_spin_splitting_coefficient_α_eV_Å": 0, "conduction_spin_splitting_meV": 0, "conduction_spin_splitting_coefficient_α_eV_Å": 0}, "ground_state": {"method": "r²SCAN", "program": "our DFT code", "energy_above_hull_meV_per_atom": 0, "magnetic_order": "none"}, "repeats": [{"of": "a study of the band edges with spin–orbit coupling", "report": ["VASP calculated the crystal again in r²SCAN with spin–orbit coupling, self-consistently and with no atom moved. VASP's levels were taken at the k-points of our DFT code's edges. The bands without the coupling are our DFT code's.", "Band gap with the coupling: 2.78 eV, direct, at X.", "Without the coupling, the valence edge at W has three levels within 160 meV. With it, the second pair of levels there lies 192 meV lower than the first, and the third 245 meV lower. That fits one threefold level which the crystal field has split, with a split-off energy of 155 meV, though the levels' orbitals weren't examined. The coupling has the reverse of its sign in p orbitals, so papers often give this energy a minus sign.", "Without the coupling, the conduction edge isn't a threefold level that lies clear of the other bands, so it gets no split-off energy.", "The crystal has an inversion, which with time reversal keeps every level twofold, so no band's spins are split."]}], "notes_on_the_results": {"notes": ["Without the coupling, the valence edge at W has three levels within 160 meV. With it, the second pair of levels there lies 191 meV lower than the first, and the third 245 meV lower. That fits one threefold level which the crystal field has split, with a split-off energy of 154 meV, though the levels' orbitals weren't examined. The coupling has the reverse of its sign in p orbitals, so papers often give this energy a minus sign.", "Without the coupling, the conduction edge isn't a threefold level that lies clear of the other bands, so it gets no split-off energy."]}, "run_times": {"this_property": ["Our DFT code, r²SCAN+SOC single point with band energies (9 atoms, 5×5×5 k-mesh, with a search for the band edges over many further k-points): 4 s on 16 vCPUs (AMD EPYC)."]}}